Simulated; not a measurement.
{"formula": "Y6RhSe3S2", "space_group": "C2/m", "property": "orbital make-up of the electronic states", "method": {"name": "r²SCAN, with Löwdin's projections of the states", "program": "our DFT code", "known_error": "In our tests on 61 crystals, our DFT code and VASP agreed within 0.05 eV on a centre and 1 point on a share nine times in ten, but another choice of orbitals often changes a share by 10 to 60% of itself, and typically moves a centre by 0.1 eV, or by 0.3 for an early metal's d and 0.7 for a metal's p."}, "notes": ["Our DFT code projects the states on free atoms' orbitals, made orthogonal by Löwdin's method, and our own script averages over energy, so counts and shares are approximate.", "A shell's centre is the mean energy of the middle 80% of its filled states, over all its element's atoms, and its marks are the means around their 10% and 90% points. Its count includes its share of the bonds, so a formally empty shell has one too.", "Energies are from the Fermi level, and states are counted down to −12 eV, or −17 for Y 4d, Se 4p and S 3p. A shell may have gaps between its marks, so its centre is a mean and needn't be a level. Weight in a distant band can pull a mark far out, and the centre too.", "Densities of states are of both spins, and are converged to about 5%, except beside narrow peaks and in dips. Those at the Fermi level are averaged over about 0.1 eV, so beside a steep edge they take in its tail.", "The rest of the states lies in shells that aren't named, such as most elements' outer s, or in no orbital, as between the atoms. Most metals' empty p shells aren't projected on, so their neighbours' counts and shares take in part of that weight.", "The d shell of Y is wide enough to take in part of the neighbours' states, so its weight in the filled states and at the Fermi level can be too high.", "These states are calculated without spin–orbit coupling, which would split Se 4p."], "structure": {"cell": {"a": 17.734, "b": 3.965, "c": 8.14, "beta": 103.81}, "sites": [["Y", "4i", 0.162, 0, 0.092], ["Y", "4i", 0.1698, 0, 0.5712], ["Y", "4i", 0.4974, 0, 0.7696], ["Rh", "2a", 0, 0, 0], ["Se", "2c", 0, 0, 0.5], ["Se", "4i", 0.3299, 0, 0.1701], ["S", "4i", 0.3308, 0, 0.6631]], "relaxed_in": "r²SCAN", "starting_structure": "a calculated one from the Alexandria database"}, "values": {"filled_shells": {"Y 4d": {"electrons_per_atom": 2.1, "centre_eV": null, "lower_mark_eV": null, "upper_mark_eV": -0.3}, "Rh 4d": {"electrons_per_atom": 8.4, "centre_eV": -2.66, "lower_mark_eV": -3.2, "upper_mark_eV": -2.3}, "Se 4p": {"electrons_per_atom": 4.7, "centre_eV": -4.78, "lower_mark_eV": -6.0, "upper_mark_eV": -3.6}, "S 3p": {"electrons_per_atom": 4.6, "centre_eV": -5.44, "lower_mark_eV": -6.4, "upper_mark_eV": -4.4}}, "states_at_the_fermi_level_per_eV_per_atom": 0.4, "mean_states_per_eV_per_atom_in_ranges_from_the_fermi_level": {"−1.5 to 0 eV": 0.28, "−0.3 to 0 eV": 0.43, "0 to 0.3 eV": 0.45, "0 to 1.5 eV": 0.52}, "shares_at_the_fermi_level_percent": {"Y 4d": 77, "Se 4p": 5, "Rh 4d": 4, "S 3p": 2, "the rest": 13}, "states_at_the_fermi_level_per_eV_per_atom_of_its_element": {"Y 4d": 0.61, "Rh 4d": 0.17, "Se 4p": 0.075, "S 3p": 0.049}}, "ground_state": {"method": "r²SCAN", "program": "our DFT code", "energy_above_hull_meV_per_atom": 9, "magnetic_order": "none"}, "notes_on_the_results": {"notes": ["Part of Y 4d lies far down, among the s bands, which pull its lower mark down to −9.7 eV, and can pull its centre too, which comes out at −3.42 eV, so neither is given as a value.", "Within 1.5 eV of the Fermi level the density of states, per eV and atom and averaged over about 0.1 eV, is highest (0.72) at the upper end of that range. Within 1.5 eV of the Fermi level it is lowest (0.012) at the lower end of that range."]}, "run_times": {"this_property": ["Our DFT code, r²SCAN single point with density of states (12 atoms, 405 k-points, 2,601-point k-mesh for the density of states): 88 s on 16 vCPUs (AMD EPYC)."]}}